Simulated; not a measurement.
{"formula": "BaMo4O8(PO4)2", "space_group": "I-42m", "property": "point defect", "of": {"defect": "F on O's site", "site": ["O", "8i", 0.1411, 0.1411, 0.2211]}, "method": {"name": "r²SCAN supercell at one k-point, searched from several starting structures in PBEsol, corrected for its size, and set against HSE06's band edges", "program": "VASP 6.6.1, with our DFT code for the band edges and the permittivity, and pydefect 0.10.1 for the correction"}, "notes": ["Each charge's spin was chosen at a k-point that splits degenerate levels, and in PBEsol unless another came close there, so a higher one may be the true one. Only the nearest neighbours are listed, so longer bonds may be left out. In such a compound of Mo, HSE06's gap may be too wide as well as too narrow, and the levels' depths err with it. The edges' error also passes into the formation energies of charged states, and of those with a shallow or localised carrier.", "The remaining notes are on the crystal's structure and ground state.", "The gap in r²SCAN is typically 20 to 30% too narrow, by our tests."], "caution": "Some of these results are doubtful; see the notes after them.", "values": {"host_band_gap_eV": 3.21, "stable_charges": [1, 0], "further_charges_may_be_stable": true, "transition_levels": [{"charges": "+1/0", "above_valence_band_eV": 1.26, "below_conduction_band_eV": 1.96}], "formation_energy_with_fermi_level_at_valence_band_top_eV": {"+1": -0.28, "0": 0.97}, "formation_energy_with_fermi_level_in_mid_gap_eV": 0.97, "growth_for_these_energies": {"favours_the_defect": "most", "chemical_potentials_from_elements_at_0_K_eV": {"F": -3.16, "O": -2.22}, "in_equilibrium_with": ["solid MoO₂ from the Materials Project", "solid Mo₃O₆(P₂O₇) (structure by analogy)", "solid BaPO₃F from the Materials Project", "solid Ba₂MoO₃F₄ from the Materials Project"]}, "unpaired_electrons": {"+1": 0, "0": 1}, "capture_of_a_carrier": {"charge_before": 1, "captures": "electron", "zero_phonon_line_eV": 1.96, "relaxation_energy_eV": 0.75, "mean_phonon_energy_meV": 83, "huang_rhys_factor": 9.0, "classical_barrier_to_nonradiative_capture_eV": 0.49, "emission_peak_if_radiative_eV": 1.21, "emission_width_at_300_K_eV": 0.61}}, "structure": {"cell": {"a": 7.475, "c": 11.254}, "sites": [["Ba", "2a", 0, 0, 0], ["Mo", "8i", 0.1219, 0.1219, 0.3697], ["P", "4c", 0, 0.5, 0], ["O", "8i", 0.1291, 0.1291, 0.5865], ["O", "8i", 0.1411, 0.1411, 0.2211], ["O", "16j", 0.1144, 0.3744, 0.9222]], "relaxed_in": "r²SCAN", "starting_structure": "a measured one from the Crystallography Open Database"}, "ground_state": {"method": "r²SCAN", "program": "our DFT code", "energy_above_hull_meV_per_atom": 0, "magnetic_order": "none"}, "notes_on_the_results": {"notes": ["Charges from +1 to −3 were calculated, in a supercell of 92 atoms whose images lie 10.6 Å apart. There, at one mean-value k-point, away from Γ, VASP relaxed 20 defect structures with PBEsol, and then, with r²SCAN, the best at each charge that the defect held. A relaxation stops, often at its first step in the second functional, once it is predicted to gain under 4 meV more in the first or 8 meV in the second, and that gain is counted. One that runs out of steps may have up to 50 meV left. The size correction (after Kumagai and Oba) uses a static permittivity of 7.6 to 9.0 by axis. Of three sites it is on the one that is lowest at a charge of +1, by 0.19 and 0.46 eV in PBEsol. Its other charges were started only there, and on another site its levels may differ.", "Aligned by the mean electrostatic potential, HSE06's valence-band top lies 0.63 eV below r²SCAN's, and its conduction-band bottom 0.26 eV above r²SCAN's, whose gap is 2.32 eV with the supercell's settings. Unless it is said below, a deep level stays put while those edges move, so its depth changes by that edge's shift.", "At a charge of +1, it has 1 Mo at 1.84 Å, where O had 1 Mo at 1.69 Å. At a charge of 0, with one unpaired electron and 75% of the atoms' spin on one Mo, it has 1 Mo at 1.92 Å and 1 Ba at 2.78 Å, where O had 1 Mo at 1.69 Å and 1 Ba at 2.90 Å. At a charge of −1, with two unpaired electrons and 78% of the atoms' spin on one Mo, it has 1 Mo at 2.02 Å and 1 Ba at 2.62 Å, where O had 1 Mo at 1.69 Å. At a charge of −2, with one unpaired electron and 75% of the atoms' spin on one Mo, it has 1 Mo at 2.00 Å, where O had 1 Mo at 1.69 Å.", "At a charge of +1 the defect can capture an electron from the conduction-band bottom, which frees 1.96 eV. The atoms then move, by 2.2 amu^½ Å in mass-weighted distance, and give 0.75 eV to phonons, so the emission peaks at 1.21 eV. Of that relaxation, 0.26 eV is the correction for the cell's size, mostly for the ions' polarisation beyond it. The motion and its forces are only those within the cell. By the forces that set off that motion, the phonons' mean energy is 83 meV, and so the Huang–Rhys factor is 9.0. That makes the band 0.59 eV wide at half its height in the cold, and 0.61 eV at 300 K. The two states' parabolas cross 0.49 eV up, which is the classical barrier to capture without light. Any error in HSE06's gap passes into these energies. Stiff modes rule the phonons' mean energy, so the Huang–Rhys factor is a lower bound. The electron is taken from its band's edge, though by this method it first traps itself in this crystal, by 0.57 eV, which would lower the zero-phonon line by as much. In our tests in GaN, this method's emission peaks were 0.15 to 0.9 eV too low.", "A charge more negative than −1 would be unusual for this defect, and isn't counted. Its last electrons may be trapped on the host's atoms beside it. At a charge of −1, but for the move of the conduction-band bottom to HSE06's, electrons are bound hardly more deeply than in the perfect crystal, if at all, and may lie on the host. So that charge isn't counted. Whether a charge more negative than 0 is stable isn't known, since that turns on an energy that this method can't give.", "These numbers aren't settled, and are only for information. With the Fermi level at the valence-band top, the formation energy came out at 3.34 eV at a charge of −1, 6.46 eV at −2 and 10.69 eV at −3. Counted from the valence-band top, the runs put the level (0/−1) at 2.36 eV and the level (−1/−2) at 3.12 eV.", "F₂ and O₂ are taken as no richer than at 1000 K and 1 bar, and all else is at 0 K. With the Fermi level less than 0.28 eV above the valence-band top its energy is below zero, so it would form until it had pushed the Fermi level back."], "on_the_method": {"known_error": "Twenty donors' levels were 0.15 eV from measured ones on average, but the seven deeper than 0.1 eV were 0.4 off and the worst 1.4; formation energies were 0.5 eV off for Schottky and Frenkel pairs, nearly all in halides, and a like calculation of neutral oxygen vacancies was 0.8 eV off."}}, "run_times": {"this_property": ["Our DFT code, r²SCAN single point (23 atoms, 3×3×3 k-mesh): 10 s on 4 vCPUs (AMD EPYC).", "Our DFT code, HSE06 single point with band energies (23 atoms, 3×3×3 k-mesh, bands at 5 k-points): 2.1 min on 16 vCPUs (AMD EPYC).", "Our DFT code, r²SCAN single point with band energies (23 atoms, 75 k-points, bands at 4 k-points): 17 s on 4 vCPUs (AMD EPYC).", "Our DFT code, r²SCAN DFPT Γ-point phonons, permittivity and Born charges with their ground state (23 atoms, 75 k-points, further k-points of its own for the field's response): 71 s on 16 vCPUs (AMD EPYC).", "pydefect, finite-size charge corrections, 23 runs: 2 to 3 s each on 4 vCPUs (AMD EPYC), summing to 65 s.", "Its runs, timed or not, include those on the perfect crystal, and any on an element, but not those behind its hull of competing phases."]}}